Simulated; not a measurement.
{"formula": "CdAuO2", "space_group": "P-1", "property": "spin–orbit splittings at the band edges", "method": {"name": "r²SCAN with spin–orbit coupling", "program": "dft", "known_error": "In our tests on 11 semiconductors with no atom heavier than tellurium, r²SCAN's split-off energies were typically 5% under the measured ones (in Carrier and Wei, arXiv:cond-mat/0403409), while its gaps are usually too narrow, and its spin splittings have had only one test against measurement (Sakano et al., arXiv:1205.3005)."}, "notes": ["The bands, and so the gap, were made self-consistent with spin–orbit coupling, with no atom moved.", "The crystal has an inversion, which with time reversal keeps every level twofold, so no band's spins are split.", "Coordinates of k are in the reciprocal axes of the conventional cell.", "The remaining notes are on the crystal's structure and ground state.", "The gap of an oxide of Zn, Cd, In or tetravalent Sn in r²SCAN is often half the real one."], "caution": "The crystal's structure or ground state is in some doubt; see the notes after the results.", "values": {"r²SCAN_gap_without_the_coupling_eV": 1.17, "r²SCAN_gap_with_the_coupling_eV": 1.18, "valence_top_at": "zone-boundary point k = (0.5, −0.5, 0)", "conduction_bottom_at": "near k = (0.16, 0.36, 0.51)", "valence_spin_splitting_meV": 0, "valence_spin_splitting_coefficient_α_eV_Å": 0, "conduction_spin_splitting_meV": 0, "conduction_spin_splitting_coefficient_α_eV_Å": 0}, "structure": {"cell": {"a": 4.059, "b": 5.499, "c": 5.989, "alpha": 64.34, "beta": 73.79, "gamma": 86.64}, "sites": [["Cd", "2i", 0.2258, 0.7301, 0.53], ["Au", "1a", 0, 0, 0], ["Au", "1e", 0.5, 0.5, 0], ["O", "2i", 0.1814, 0.1611, 0.1913], ["O", "2i", 0.2188, 0.2806, 0.6413]], "relaxed_in": "r²SCAN", "starting_structure": "a calculated one from the Materials Project"}, "ground_state": {"method": "r²SCAN", "program": "dft", "energy_above_hull_meV_per_atom": 53, "magnetic_order": "none"}, "notes_on_the_results": {"notes": ["Without the coupling, neither edge is a threefold level that lies clear of the other bands, so no split-off energy is given.", "The remaining notes are on the crystal's structure and ground state.", "Learned potentials relaxed some other structures of this formula and put them higher, and DFT didn't calculate them, so one may still be lower."]}, "run_times": {"this_property": ["r²SCAN+SOC single point with band energies (8 atoms, 96 k-points, with a search for the band edges over many further k-points): 14 s on 16 vCPUs (Intel Xeon)."]}}